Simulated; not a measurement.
{"formula": "Rb5Re2N6", "space_group": "C2/c", "property": "electric field gradients and quadrupole couplings", "method": {"name": "r²SCAN", "program": "dft", "known_error": "In our tests on 74 crystals, none a known magnet or with a U, 83 quadrupole couplings lay typically 10% from the measured ones, but small ones can be far off, and in four salts with nearly degenerate d orbitals Fe's Mössbauer splittings were mostly 1.6 to 3 times too large."}, "notes": ["The gradients are for atoms at rest. Vzz is the tensor's principal value of largest size. A coupling is the size of eQVzz/h, for the isotope's tabulated quadrupole moment Q (Stone, IAEA, INDC(NDS)-0833, 2021). A site's number counts its element's sites in the structure's order. The gradients are calculated with harder PAW data than usual, which can change the gradients at elements other than Re by about a tenth.", "Spin–orbit coupling is left out, which can move the gradients at and beside Re. In our tests it moved some heavy elements' by next to nothing, and Bi's in Bi₂Se₃ by over half.", "The gradients are those of the magnetic state, whose order, uneven filling of the orbitals or slight distortion can give a site a gradient or an asymmetry that the structure's symmetry forbids. Where it makes a site's atoms differ, the largest is given. An NQR line leaves out the hyperfine field of that order, which would split it.", "The remaining notes are on the crystal's structure and ground state.", "r²SCAN can choose the wrong magnetic order, or give one to a crystal that really has none."], "caution": "The crystal's structure or ground state is in some doubt; see the notes after the results.", "values": {"sites": {"Rb1": {"Vzz_1e21_V_per_m2": -6.55, "asymmetry": 0.36, "isotope": "87Rb", "quadrupole_coupling_size_MHz": 21.1, "highest_NQR_line_MHz": 10.8}, "Rb2": {"Vzz_1e21_V_per_m2": 2.07, "asymmetry": 0.51, "isotope": "87Rb", "quadrupole_coupling_size_MHz": 6.69, "highest_NQR_line_MHz": 3.49}, "Rb3": {"Vzz_1e21_V_per_m2": 9.24, "asymmetry": 0.56, "isotope": "87Rb", "quadrupole_coupling_size_MHz": 29.8, "highest_NQR_line_MHz": 15.7}, "Re": {"Vzz_1e21_V_per_m2": 21.2, "asymmetry": 0.5, "Vzz_axis": "at 89° to its shortest bond (to N)", "isotope": "187Re", "quadrupole_coupling_size_MHz": 996, "highest_NQR_line_MHz": 286}, "N1": {"Vzz_1e21_V_per_m2": 4.36, "asymmetry": 0.45, "isotope": "14N", "quadrupole_coupling_size_MHz": 2.15, "highest_NQR_line_MHz": 1.86}, "N2": {"Vzz_1e21_V_per_m2": 4.34, "asymmetry": 0.45, "isotope": "14N", "quadrupole_coupling_size_MHz": 2.15, "highest_NQR_line_MHz": 1.85}, "N3": {"Vzz_1e21_V_per_m2": 3.56, "asymmetry": 0.51, "isotope": "14N", "quadrupole_coupling_size_MHz": 1.76, "highest_NQR_line_MHz": 1.55}}}, "structure": {"cell": {"a": 11.382, "b": 6.968, "c": 15.613, "beta": 99.72}, "sites": [["Rb", "4e", 0, 0.075, 0.25], ["Rb", "8f", 0.0631, 0.2396, 0.9927], ["Rb", "8f", 0.1547, 0.479, 0.7067], ["Re", "8f", 0.2259, 0.3486, 0.4232], ["N", "8f", 0.0811, 0.4114, 0.3711], ["N", "8f", 0.1646, 0.077, 0.638], ["N", "8f", 0.2402, 0.0775, 0.4549]], "relaxed_in": "r²SCAN", "starting_structure": "a calculated one from the Alexandria database"}, "ground_state": {"method": "r²SCAN", "program": "dft", "energy_above_hull_meV_per_atom": 37, "magnetic_order": "ferromagnetic", "kind_of_order_is_decided_in_this_method": false}, "notes_on_the_results": {"notes": ["By Löwdin's projections, Re's d orbitals hold 5.19 electrons, and dxy + dx²−y² − (dxz + dyz)/2 − dz² is −0.02, with z along the axis of Vzz. These counts move charge from anions to cations, so they compare only between sites with like neighbours, and to about 0.03 electron. A positive imbalance makes Vzz more positive, but uneven p orbitals, which aren't counted, often outweigh it.", "The remaining notes are on the crystal's structure and ground state.", "The magnetic order is undecided, since a rougher run with opposed spins, which are slight within the atomic spheres, ended near or below parallel spins and wasn't followed up.", "Where a spin is spread over several atoms, as here, the gap in r²SCAN was typically about half of HSE06's in our tests."]}, "run_times": {"this_property": ["r²SCAN single point with electric field gradients (26 atoms, 72 k-points, spin-polarised, 800 eV cutoff): 2.2 min on 16 vCPUs (Intel Xeon).", "r²SCAN single point (26 atoms, 72 k-points, spin-polarised): 79 s on 16 vCPUs (Intel Xeon).", "Together these used 57 vCPU-minutes."]}}